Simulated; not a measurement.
{"formula": "MnGa2Te3S", "space_group": "P1", "property": "phonon spectrum", "method": {"name": "harmonic phonons by finite displacements in r²SCAN+rVV10", "program": "The DFT code for the forces and phonopy 4.13 for the dynamical matrices, with our own scripts for the force constants, their interpolation and the sums", "known_error": "In our tests of r²SCAN on magnetic insulators, mostly with a U, the highest optical frequency at Γ, without any longitudinal shift, was typically 1% from the measured one and at worst 35% (17 crystals), and the entropy, which lacks the spins' part, up to 22% too low (4). Those tests had phonopy's usual interpolation, and not this one, which hasn't been tested against measurement. It's least sure for the softest sound waves, which it can make too stiff or too soft, and so for the displacements, above all in layers, chains or molecules."}, "notes": ["The force constants are from frozen waves at 8 distinct wavevectors, on a superlattice that is at least 11 Å across.", "The LO–TO splitting is from Born charges and ε∞ found by perturbation theory with PBEsol+U, on the crystal as relaxed in PBEsol+U, with a U of 3.9 eV on Mn, so the longitudinal modes and the highest frequency are less sure than the rest.", "The optical frequencies at Γ are without the shift of the longitudinal modes.", "The sums over the modes are given whether or not the crystal survives to each temperature, and leave out anharmonicity, thermal expansion and the spins' part.", "An instability between the calculated wavevectors could be missed, as could a weak one to a uniform strain.", "The Debye temperature is that of a Debye spectrum with the same mean frequency, and can lie far from the usual one, which rests on the sound waves.", "Wavevectors q are in the reciprocal axes of the conventional cell.", "The values leave out spin–orbit coupling.", "The remaining notes are on the crystal's structure and ground state.", "Without a U, the gap in r²SCAN+rVV10 of a compound with moments on an open d shell can be several times too narrow.", "With spin–orbit coupling a gap in r²SCAN+rVV10 is usually too narrow, so it needn't be nearer the real one than the gap without.", "r²SCAN+rVV10 can choose the wrong magnetic order, or give one to a crystal that really has none."], "structure": {"cell": {"a": 5.889, "b": 5.998, "c": 6.994, "alpha": 115.04, "beta": 113.26, "gamma": 91.16}, "sites": [["Mn", "1a", 0, 0, 0], ["Ga", "1a", 0.2291, 0.6946, 0.4673], ["Ga", "1a", 0.4544, 0.4567, 0.9861], ["Te", "1a", 0.0678, 0.5585, 0.7092], ["Te", "1a", 0.5944, 0.1013, 0.7083], ["Te", "1a", 0.8393, 0.8489, 0.2527], ["S", "1a", 0.3506, 0.3619, 0.2344]], "relaxed_in": "r²SCAN+rVV10", "starting_structure": "a calculated one from the Open Quantum Materials Database"}, "values": {"has_imaginary_modes": false, "highest_frequency_cm-1": 333, "optical_frequencies_at_gamma_cm-1": [59, 68, 79, 84, 91, 100, 139, 152, 166, 181, 187, 190, 202, 208, 216, 251, 308, 314], "highest_longitudinal_frequency_at_gamma_cm-1": 333, "frequencies_at_zone_boundary_cm-1": {"q = (0, 1/2, 0)": [34, 52, 57, 66, 70, 74, 76, 88, 105, 131, 151, 156, 183, 186, 189, 206, 208, 222, 255, 316, 322], "q = (1/2, 0, 1/2)": [35, 51, 60, 64, 69, 79, 80, 87, 100, 136, 143, 162, 183, 186, 188, 202, 206, 227, 256, 310, 328], "q = (1/2, 1/2, 0)": [35, 42, 50, 56, 57, 64, 77, 85, 113, 146, 156, 162, 181, 187, 191, 206, 211, 223, 255, 308, 318], "q = (0, 1/2, 1/2)": [37, 49, 55, 63, 69, 74, 88, 89, 98, 135, 146, 160, 183, 184, 191, 208, 211, 222, 252, 313, 323], "q = (1/2, 1/2, 1/2)": [40, 41, 49, 49, 54, 71, 75, 95, 103, 143, 158, 166, 182, 187, 192, 208, 212, 217, 251, 311, 322], "q = (1/2, 0, 0)": [44, 52, 53, 62, 67, 70, 86, 88, 103, 131, 147, 160, 182, 186, 193, 205, 210, 225, 255, 310, 321], "q = (0, 0, 1/2)": [49, 52, 56, 58, 63, 70, 71, 78, 93, 129, 160, 165, 181, 185, 196, 199, 215, 228, 260, 310, 324]}, "dispersion_cm-1": {"(ζ, 0, 0)": {"ζ = 0": [0, 0, 0, 59, 68, 79, 84, 91, 101, 139, 153, 165, 181, 189, 195, 204, 210, 222, 257, 309, 319], "ζ = 1/8*": [15, 18, 25, 60, 68, 77, 83, 90, 101, 139, 153, 165, 181, 188, 195, 204, 210, 222, 256, 309, 319], "ζ = 1/4*": [29, 33, 46, 61, 68, 74, 82, 88, 101, 136, 151, 162, 182, 187, 195, 204, 211, 224, 255, 310, 320], "ζ = 3/8*": [39, 45, 56, 60, 67, 72, 85, 87, 102, 133, 148, 161, 182, 186, 194, 205, 210, 225, 255, 310, 320], "ζ = 1/2": [44, 52, 53, 62, 67, 70, 86, 88, 103, 131, 147, 160, 182, 186, 193, 205, 210, 225, 255, 310, 321]}, "(0, ζ, 0)": {"ζ = 0": [0, 0, 0, 59, 68, 79, 84, 91, 100, 139, 153, 165, 182, 187, 191, 205, 211, 219, 252, 314, 324], "ζ = 1/8*": [14, 19, 28, 58, 70, 77, 82, 91, 101, 138, 153, 164, 182, 188, 191, 205, 211, 219, 253, 315, 324], "ζ = 1/4*": [25, 35, 51, 56, 70, 74, 80, 88, 101, 137, 152, 161, 182, 188, 190, 205, 210, 221, 254, 315, 323], "ζ = 3/8*": [32, 47, 56, 64, 68, 74, 81, 88, 102, 133, 151, 158, 182, 187, 189, 206, 209, 222, 255, 316, 322], "ζ = 1/2": [34, 52, 57, 66, 70, 74, 76, 88, 105, 131, 151, 156, 183, 186, 189, 206, 208, 222, 255, 316, 322]}, "(0, 0, ζ)": {"ζ = 0": [0, 0, 0, 59, 68, 79, 85, 91, 101, 140, 152, 166, 181, 190, 196, 202, 211, 216, 254, 310, 325], "ζ = 1/8*": [16, 16, 24, 59, 68, 77, 83, 89, 100, 140, 154, 165, 181, 189, 196, 202, 212, 218, 255, 310, 325], "ζ = 1/4*": [31, 31, 47, 59, 66, 72, 78, 82, 98, 138, 157, 163, 181, 188, 196, 201, 213, 222, 257, 310, 325], "ζ = 3/8*": [43, 44, 58, 61, 64, 69, 73, 76, 96, 133, 160, 164, 181, 186, 196, 200, 214, 226, 259, 310, 325], "ζ = 1/2": [49, 52, 56, 58, 63, 70, 71, 78, 93, 129, 160, 165, 181, 185, 196, 199, 215, 228, 260, 310, 324]}}, "density_of_states": {"bin_width_cm-1": 20, "percent_of_modes": [0, 4, 13, 15, 8, 3, 4, 7, 3, 14, 10, 4, 5, 0, 0, 6, 3]}, "mean_frequency_cm-1": 149, "mean_frequency_by_element_cm-1": {"Mn": 156, "Ga": 165, "Te": 107, "S": 239}, "debye_temperature_of_the_mean_frequency_K": 287, "widest_gap_cm-1": 48, "branch_groups": [{"branches": 9, "range_cm-1": [0, 115], "kinetic_energy_percent": {"Te": 64, "Ga": 22}}, {"branches": 3, "range_cm-1": [129, 166], "kinetic_energy_percent": {"Te": 47, "S": 21, "Ga": 20, "Mn": 12}}, {"branches": 6, "range_cm-1": [181, 228], "kinetic_energy_percent": {"Ga": 46, "Te": 30, "Mn": 23}}, {"branches": 1, "range_cm-1": [251, 260], "kinetic_energy_percent": {"S": 36, "Ga": 34, "Mn": 26}}, {"branches": 2, "range_cm-1": [308, 333], "kinetic_energy_percent": {"S": 78, "Ga": 17}}], "zero_point_energy_meV_per_atom": 27.8, "vibrational_free_energy_meV_per_atom": {"50 K": 27, "100 K": 21, "200 K": -3, "298 K": -38, "600 K": -188, "1000 K": -446}, "vibrational_entropy_J_per_K_mol_atoms": {"50 K": 6.3, "100 K": 15.6, "200 K": 29.4, "298 K": 38.5, "600 K": 55.5, "1000 K": 68.1}, "isochoric_heat_capacity_J_per_K_mol_atoms": {"50 K": 9.6, "100 K": 17.0, "200 K": 22.2, "298 K": 23.6, "600 K": 24.6, "1000 K": 24.8}, "isochoric_specific_heat_at_298_K_J_per_g_K": 0.271, "mean_on_site_force_constant_N_per_m": {"Mn": 94, "Ga": 136, "Te": 112, "S": 124}, "rms_displacement_along_one_axis_at_298_K_Å": {"Mn": 0.126, "Ga": 0.115, "Te": 0.114, "S": 0.116}, "rms_displacement_along_one_axis_at_0_K_Å": {"Mn": 0.052, "Ga": 0.046, "Te": 0.041, "S": 0.055}, "rms_displacement_by_axis_at_298_K_Å": {"Mn": {"a": 0.125, "b": 0.118, "c": 0.13}, "Ga": {"a": 0.117, "b": 0.118, "c": 0.111}, "Te": {"a": 0.112, "b": 0.114, "c": 0.116}, "S": {"a": 0.119, "b": 0.115, "c": 0.108}}}, "ground_state": {"method": "r²SCAN+rVV10", "program": "dft", "energy_above_hull_meV_per_atom": 51, "magnetic_order": "antiferromagnetic"}, "notes_on_the_results": {"notes": ["For the interpolation, each force constant, apart from the dipoles' part, which is summed by Ewald's method, is shared among its pair's periodic images, with weights that fall as the seventh power of their distance, and the shares are then adjusted to meet Born and Huang's conditions of rotational invariance and zero stress. That leaves the modes at the superlattice's own wavevectors as they were calculated.", "The zone's boundary is listed only where a wave doubles the cell. The softest mode there has 63% of its kinetic energy on Te and 26% on Ga.", "The forces are those of its calculated antiferromagnetic order at 0 K.", "The dispersion's lines are in the reciprocal axes of the conventional cell, and run from Γ up to the wave that doubles the primitive cell. A point with * is interpolated, which is least sure for the lowest branches, and can make a real mode imaginary, or an imaginary one real. At ζ = 0 the longitudinal modes have their shift for that direction."]}, "run_times": {"this_property": ["r²SCAN+rVV10 single point, 190 runs (spin-polarised): from 15 s (14 atoms, 96 k-points) to 1.8 min (28 atoms, 48 k-points) on 16 vCPUs, summing to 2.1 h.", "PBEsol+U single point (14 atoms, 24 k-points, spin-polarised): 19 s on 4 vCPUs (Intel Xeon).", "PBEsol+U single point (14 atoms, 108 k-points, spin-polarised): 24 s on 16 vCPUs (AMD EPYC).", "PBEsol+U relaxation (14 atoms, 24 k-points, spin-polarised, 6 steps): 17 s on 16 vCPUs (AMD EPYC).", "PBEsol+U single point with band energies, 4 runs (14 atoms, 108 k-points, spin-polarised): from 17 s (bands at 15 k-points) to 40 s (bands at 107 k-points) on 16 vCPUs (AMD EPYC), summing to 1.8 min.", "PBEsol+U DFPT permittivity and Born charges with their ground state (14 atoms, 48 k-points, 90-point k-mesh for the density and further k-points of its own for the field's response, spin-polarised): 3.9 min on 16 vCPUs (AMD EPYC).", "phonopy, phonon spectrum and thermal properties from given force constants (7 atoms): 2 s on 4 vCPUs (AMD EPYC).", "phonopy, phonon spectrum and thermal properties from given force constants (7 atoms): 9 s on 1 vCPU (Intel Xeon).", "phonopy, phonon density of states from given force constants (7 atoms): 4 s on 1 vCPU (Intel Xeon).", "phonopy, phonon dispersion from given force constants (7 atoms): 1 s on 1 vCPU (Intel Xeon).", "Together these used 35 vCPU-hours."]}}